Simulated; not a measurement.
{"formula": "KLiCdO2", "space_group": "C2/m", "property": "band gap", "method": {"name": "HSE06, without phonons or spin–orbit coupling, but for the values that name the coupling", "program": "dft", "known_error": "In our tests on 31 oxides and halides of Zn, Cd, Ga, In, Ge, Sn or Sb, HSE06's gap was nearly always narrower than the measured one, by 0.55 eV on average."}, "notes": ["Coordinates of k are in the reciprocal axes of the conventional cell."], "structure": {"cell": {"a": 11.49, "b": 3.56, "c": 7.582, "beta": 100.35}, "sites": [["K", "4i", 0.1753, 0, 0.1541], ["Li", "4i", 0.1879, 0, 0.5511], ["Cd", "4i", 0.4568, 0, 0.3055], ["O", "4i", 0.1385, 0, 0.8], ["O", "4i", 0.3601, 0, 0.5615]], "relaxed_in": "r²SCAN", "starting_structure": "a calculated one from the Alexandria database"}, "values": {"band_gap_eV": 2.62, "gap_type": "indirect", "valence_top_at": "zone-boundary point k = (0, 0, 0.5)", "conduction_bottom_at": "Γ", "least_direct_gap_eV": 2.66, "least_direct_gap_at": "Γ", "band_gap_with_spin_orbit_eV": 2.62}, "ground_state": {"method": "r²SCAN", "program": "dft", "energy_above_hull_meV_per_atom": 0, "band_gap_eV": 1.69, "magnetic_order": "none"}, "notes_on_the_results": {"notes": ["Spin–orbit coupling doesn't change the gap in r²SCAN on this structure, and so is taken not to change HSE06's."]}, "run_times": {"this_property": ["HSE06 single point with band energies (10 atoms, 60 k-points, bands at 3 k-points): 10 s on 16 vCPUs (AMD EPYC).", "r²SCAN+SOC single point with band energies (10 atoms, 60 k-points, with a search for the band edges over many further k-points): 10 s on 16 vCPUs (AMD EPYC).", "Together these used 5.3 vCPU-minutes.", "Of these, the runs added for a study of the band edges with spin–orbit coupling (methods run: r²SCAN+SOC) used 2.7 vCPU-minutes.", "A calculation may also rest on runs that weren't added for it."]}}